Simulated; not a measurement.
{"formula": "Ba3Mn2ScO9", "space_group": "P6_3/mmc", "property": "band gap", "method": {"name": "HSE06, without phonons or spin–orbit coupling", "program": "dft", "known_error": "In our tests on 44 magnetic insulators of 3d metals, HSE06 missed the measured gap, mostly an edge of absorption, by 0.7 eV on average, and was usually too wide."}, "notes": ["Those differ slightly, which adds to the error of any difference between the runs, and can by itself fail a check.", "The least direct gap is taken within one spin.", "HSE06 can hold up moments and open a false gap in a compound that is really a metal, as many with one d electron or a mixed valence are.", "The remaining notes are on the crystal's structure and ground state.", "r²SCAN+U can choose the wrong magnetic order, or give one to a crystal that really has none."], "caution": "The crystal's structure or ground state is in some doubt; see the notes after the results.", "structure": {"cell": {"a": 5.737, "c": 13.977}, "sites": [["Ba", "2b", 0, 0, 0.25], ["Ba", "4f", "1/3", "2/3", 0.0921], ["Mn", "4f", "1/3", "2/3", 0.6575], ["Sc", "2a", 0, 0, 0], ["O", "6h", 0.5218, 0.0436, 0.25], ["O", "12k", 0.1738, 0.3476, 0.5853]], "relaxed_in": "r²SCAN+U (U = 1.7 eV on Mn)", "starting_structure": "a guess, made by putting other elements into another crystal's structure, and relaxing or resizing it with learned potentials"}, "values": {"band_gap_eV": 0.21, "gap_type": "indirect", "valence_top_at": "Γ", "conduction_bottom_at": "H", "least_direct_gap_eV": 0.4, "least_direct_gap_at": "M", "sizes_of_the_largest_moments_within_atomic_spheres_μB": {"Mn": 2.53, "O": 0.18}}, "ground_state": {"method": "r²SCAN+U", "program": "dft", "energy_above_hull_meV_per_atom": 4, "band_gap_eV": 0.0, "magnetic_order": "ferromagnetic"}, "notes_on_the_results": {"notes": ["Both edges belong to the minority spin.", "The remaining notes are on the crystal's structure and ground state.", "The ground state's Fermi level lies about 0.4 eV below a gap of about 2.6 eV, with 2 holes between them for every 30 atoms.", "The crystal comes out as a metal with its U, which suits insulators: a U favours moments, and an order of charges or orbitals that would open a gap can be missed."]}, "run_times": {"this_property": ["HSE06 single point with band energies, 2 runs (30 atoms, 50 k-points, spin-polarised): 88 s (bands at 5 k-points) and 96 s (bands at 7 k-points) on 32 vCPUs (AMD EPYC).", "PBEsol+U single point, 6 runs (30 atoms, 18 k-points, spin-polarised): 19 to 49 s each on 4 vCPUs (AMD EPYC), summing to 3.8 min.", "PBEsol+U search for the lowest filling of the orbitals (30 atoms, 18 k-points, spin-polarised, light settings): 91 s on 4 vCPUs (AMD EPYC).", "HSE06 single point with band energies (30 atoms, 50 k-points, bands at 7 k-points, spin-polarised): 8.9 min on 32 vCPUs (AMD EPYC).", "Together these used 6.7 vCPU-hours."]}}